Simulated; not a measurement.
{"formula": "LaCu2Zn3", "space_group": "P6/mmm", "property": "Bader charges", "method": {"name": "r²SCAN, with Bader's analysis of the density", "program": "our DFT code", "known_error": "In our tests on over 100 crystals, our DFT code's and VASP's mean charges of an element differed by 0.01 e in the median, and by about 0.3 e at most, in perchlorates, where our DFT code's match a calculation with all the electrons."}, "notes": ["A Bader charge is not an oxidation state: in a salt it's usually smaller, and in an alloy it also counts how the atoms share the space.", "Our own script averages the atoms' charges, and gives any maximum of the density on a bond between two like atoms of a non-metal or metalloid to those atoms.", "Electrons between the atoms, as in an electride, count as an atom's unless the density has a maximum there."], "structure": {"cell": {"a": 5.257, "c": 4.216}, "sites": [["La", "1a", 0, 0, 0], ["Cu", "2c", "1/3", "2/3", 0], ["Zn", "3g", 0.5, 0, 0.5]], "relaxed_in": "r²SCAN", "starting_structure": "a calculated one from the Open Quantum Materials Database"}, "values": {"mean_charges_e": {"La": 1.4, "Cu": -0.4, "Zn": -0.2}, "mean_basin_volumes_Å3": {"La": 21.9, "Cu": 15.2, "Zn": 16.2}}, "ground_state": {"method": "r²SCAN", "program": "our DFT code", "energy_above_hull_meV_per_atom": 0, "magnetic_order": "none"}, "run_times": {"this_property": ["Our DFT code, r²SCAN single point with Bader charges (6 atoms, 1,200 k-points): 18 s on 4 vCPUs (AMD EPYC)."]}}